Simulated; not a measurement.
{"formula": "Cs2PbAt2Cl2", "space_group": "I4/mmm", "property": "electric field gradients and quadrupole couplings", "method": {"name": "r²SCAN+rVV10", "program": "dft", "known_error": "In our tests on 74 crystals, 83 quadrupole couplings of various elements lay typically 10% from the measured ones, and within 25% four times in five, though small ones can be far off."}, "notes": ["The gradients are for atoms at rest. Vzz is the tensor's principal value of largest size. A coupling is the size of eQVzz/h, for the isotope's tabulated quadrupole moment Q (Stone, IAEA, INDC(NDS)-0833, 2021).", "Spin–orbit coupling is left out, which can move the gradients at and beside Pb and At. In our tests it moved some heavy elements' by next to nothing, and Bi's in Bi₂Se₃ by over half.", "We haven't compared a gradient at Pb and At with measurement, so the known error doesn't cover it.", "The remaining notes are on the crystal's structure and ground state.", "Nearly all the compounds of At from which the hull is built are copies of like elements' compounds, so a missing competing phase is likelier than usual.", "Spin–orbit coupling, left out unless a result names it, is strong in At. In our r²SCAN tests it raised four astatides' formation energies by 0.2 eV per At atom, lowered KAtF₄'s by as much, and narrowed the astatides' gaps by up to 0.9 eV.", "Without spin–orbit coupling, the gap in r²SCAN+rVV10 of a halide of Tl or Pb is typically about 10% too narrow.", "With spin–orbit coupling a gap in r²SCAN+rVV10 is usually too narrow, so it needn't be nearer the real one than the gap without."], "values": {"sites": {"Cs": {"Vzz_1e21_V_per_m2": 0.82, "asymmetry": 0.0, "isotope": "133Cs", "quadrupole_coupling_size_MHz": 0.068, "highest_NQR_line_MHz": 0.014}, "Pb": {"Vzz_1e21_V_per_m2": -22.6, "asymmetry": 0.0}, "At": {"Vzz_1e21_V_per_m2": 38.5, "asymmetry": 0.0}, "Cl": {"Vzz_1e21_V_per_m2": 8.13, "asymmetry": 0.26, "Vzz_axis": "at right angles to c (towards a neighbouring Pb)", "isotope": "35Cl", "quadrupole_coupling_size_MHz": 16.1, "highest_NQR_line_MHz": 8.12}}}, "structure": {"cell": {"a": 5.665, "c": 19.136}, "sites": [["Cs", "4e", 0, 0, 0.3747], ["Pb", "2a", 0, 0, 0], ["At", "4e", 0, 0, 0.171], ["Cl", "4c", 0, 0.5, 0]], "relaxed_in": "r²SCAN+rVV10", "starting_structure": "a guess, made by putting other elements into another crystal's structure, with its cell estimated from like compounds, by learned potentials and a fit to DFT's volumes"}, "ground_state": {"method": "r²SCAN+rVV10", "program": "dft", "energy_above_hull_meV_per_atom": 0, "magnetic_order": "none"}, "notes_on_the_results": {"notes": ["By Löwdin's projections, Cl's p orbital along the axis of Vzz holds 1.70 electrons, and the two across it 1.88 each on average. These counts move charge from anions to cations, so they compare only between sites with like neighbours, and to about 0.03 electron. In our tests an imbalance of under 0.2 electron followed the gradient poorly."]}, "run_times": {"this_property": ["r²SCAN+rVV10 single point with electric field gradients (7 atoms, 147 k-points): 35 s on 4 vCPUs (Intel Xeon).", "r²SCAN+rVV10 single point (7 atoms, 147 k-points): 24 s on 4 vCPUs (Intel Xeon).", "Together these used 3.9 vCPU-minutes."]}}